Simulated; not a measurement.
{"formula": "Fe2PSe3", "space_group": "Pm", "property": "electric field gradients and quadrupole couplings", "method": {"name": "r²SCAN", "program": "dft", "known_error": "In our tests on 74 crystals, none a known magnet or with a U, 83 quadrupole couplings lay typically 10% from the measured ones, but small ones can be far off, and in four salts with nearly degenerate d orbitals Fe's Mössbauer splittings were mostly 1.6 to 3 times too large."}, "notes": ["The gradients are for atoms at rest. Vzz is the tensor's principal value of largest size. A site's number counts its element's sites in the structure's order.", "The gradients are those of the magnetic state, whose order, uneven filling of the orbitals or slight distortion can give a site a gradient or an asymmetry that the structure's symmetry forbids. Where it makes a site's atoms differ, the largest is given.", "The remaining notes are on the crystal's structure and ground state.", "Without a U, r²SCAN can turn an insulating sulfide or selenide with moments into a metal, as r²SCAN did GaV₄S₈ in our tests, though most such metals had no gap in HSE06 either.", "r²SCAN can give a metal moments that are too large, or that the real one lacks, and can choose the wrong order."], "caution": "Some of these results are doubtful; see the notes after them.", "structure": {"cell": {"a": 4.784, "b": 3.458, "c": 5.733, "beta": 90.04}, "sites": [["Fe", "1a", 0, 0, 0], ["Fe", "1b", 0.4824, 0.5, 0.486], ["P", "1a", 0.1946, 0, 0.3544], ["Se", "1a", 0.8071, 0, 0.615], ["Se", "1b", 0.2875, 0.5, 0.8626], ["Se", "1b", 0.7074, 0.5, 0.1233]], "relaxed_in": "r²SCAN", "starting_structure": "a calculated one from the Open Quantum Materials Database"}, "values": {"sites": {"Fe1": {"Vzz_1e21_V_per_m2": 1.75, "asymmetry": 0.93, "Vzz_axis": "at 57° to its shortest bond (to P)"}, "Fe2": {"Vzz_1e21_V_per_m2": -9.47, "asymmetry": 0.29, "Vzz_axis": "towards a neighbouring Se"}, "P": {"Vzz_1e21_V_per_m2": 10.1, "asymmetry": 0.44}, "Se1": {"Vzz_1e21_V_per_m2": 16.2, "asymmetry": 0.26}, "Se2": {"Vzz_1e21_V_per_m2": 29.2, "asymmetry": 0.25}, "Se3": {"Vzz_1e21_V_per_m2": 29.8, "asymmetry": 0.27}}}, "ground_state": {"method": "r²SCAN", "program": "dft", "energy_above_hull_meV_per_atom": 76, "magnetic_order": "antiferromagnetic"}, "notes_on_the_results": {"notes": ["By Löwdin's projections, Fe1's d orbitals hold 7.03 electrons, and dxy + dx²−y² − (dxz + dyz)/2 − dz² is +0.04, with z along the axis of Vzz; Fe2's d orbitals hold 6.89 electrons, and dxy + dx²−y² − (dxz + dyz)/2 − dz² is −0.40, with z along the axis of Vzz. These counts move charge from anions to cations, so they compare only between sites with like neighbours, and to about 0.03 electron. A positive imbalance makes Vzz more positive, but uneven p orbitals, which aren't counted, often outweigh it.", "At P, Se1, Se2 and Se3, a coarser mesh of k-points may change the gradient by up to a quarter, or by 0.04 × 10²¹ V/m² where it is small.", "Where the asymmetry is near 1, Vzz's sign and axis say little."]}, "run_times": {"this_property": ["r²SCAN single point with electric field gradients, 2 runs (12 atoms, spin-polarised): 39 s (480 k-points) and 1.7 min (936 k-points) on 16 vCPUs (AMD EPYC).", "r²SCAN single point (12 atoms, 462 k-points, spin-polarised): 73 s on 16 vCPUs (AMD EPYC).", "Together these used 57 vCPU-minutes."]}}